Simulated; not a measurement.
{"formula": "Ru5CuGa6", "space_group": "Immm", "property": "relaxed structure and formation energy", "method": {"name": "r²SCAN", "program": "dft", "known_error": "On alloys and other crystals with few anions or none in our tests, it missed measured formation enthalpies by 0.05 eV per atom and volumes by 1.5% on average. Its competing phases and elements may have used any of our builds. Put on one zero, their energies agreed within 0.13 meV per atom in nine of ten, but about one magnetic run in fifty ended in another state."}, "notes": ["A learned potential took the relaxation's first steps, and DFT finished it. No distortion of lower symmetry was looked for, except any that an order of spins or orbitals brings, so the crystal may be unstable against one.", "The hull is built from a list of measured and predicted phases of these elements, in the same method. Most of those were relaxed by a learned potential and then loosely by DFT, which in a few left the potential's cell as it was.", "In our tests the cohesive energies of 22 transition metals missed by 0.4 eV per atom on average, and a compound carries its elements' errors in proportion.", "The states at the Fermi level are averaged over about 0.1 eV.", "A label such as Ru1 counts that element's sites, in the structure's order.", "The formation energy is relative to hcp Ru, fcc Cu and α-Ga.", "Our list of phases has no other structure of this formula, so none was compared."], "values": {"formation_energy_eV_per_atom": -0.338, "energy_above_hull_meV_per_atom": 0, "cohesive_energy_eV_per_atom": 4.71, "band_gap_eV": 0.0, "states_at_fermi_level_per_eV_per_atom": 0.34, "unenhanced_sommerfeld_coefficient_mJ_per_K2_per_mol_of_atoms": 0.81, "density_g_per_cm3": 10.17, "volume_Å3_per_atom": 13.43, "magnetic_order": "none", "dimensions_of_bonding": 3, "is_polar": false, "nearest_neighbours_Å": {"Ru–Ga": 2.52, "Cu–Ga": 2.65}, "neighbours": {"Ru1": "8 Ga (4 at 2.54 and 4 at 2.61 Å), 4 Ru at 3.01 Å and 2 Cu at 3.04 Å", "Ru2": "8 Ga (2 at 2.52, 4 at 2.63 and 2 at 2.68 Å), 2 Cu at 2.85 Å and 4 Ru (2 at 3.04 and 2 at 3.07 Å)", "Ru3": "8 Ga (2 at 2.55, 4 at 2.57 and 2 at 2.58 Å) and 6 Ru (2 at 3.01, 2 at 3.04 and 2 at 3.07 Å)", "Cu": "8 Ga at 2.65 Å and 6 Ru (4 at 2.85 and 2 at 3.04 Å)", "Ga1": "6 Ru (2 at 2.52, 2 at 2.54 and 2 at 2.58 Å), 2 Cu at 2.65 Å and 5 Ga (1 at 2.84 and 4 at 3.01 Å)", "Ga2": "7 Ru at 2.55 to 2.68 Å, 1 Cu at 2.65 Å and 5 Ga (2 at 2.92, 1 at 2.95 and 2 at 3.01 Å)"}, "lowest_mixture_of_other_formulas": [{"formula": "RuGa2", "space_group": "Fddd", "share_of_atoms": 0.75, "formation_energy_eV_per_atom": -0.439, "structure_is_from": "the Materials Project"}, {"formula": "Ru", "share_of_atoms": 0.167}, {"formula": "Cu", "share_of_atoms": 0.083}], "energy_above_that_mixture_meV_per_atom": -8}, "structure": {"cell": {"a": 4.205, "b": 6.071, "c": 12.63}, "sites": [["Ru", "2a", 0, 0, 0], ["Ru", "4i", 0, 0, 0.3473], ["Ru", "4j", 0.5, 0, 0.1702], ["Cu", "2d", 0.5, 0, 0.5], ["Ga", "4h", 0, 0.266, 0.5], ["Ga", "8l", 0, 0.2434, 0.17]], "relaxed_in": "r²SCAN", "before_relaxation": {"source": "a calculated one from the Alexandria database", "space_group": "Immm", "cell": {"a": 4.246, "b": 6.157, "c": 12.769}, "sites": [["Ru", "2a", 0, 0, 0], ["Ru", "4i", 0, 0, 0.3474], ["Ru", "4j", 0.5, 0, 0.17], ["Cu", "2d", 0.5, 0, 0.5], ["Ga", "4h", 0, 0.2654, 0.5], ["Ga", "8l", 0, 0.2437, 0.17]]}}, "notes_on_the_results": {"notes": ["The relaxed crystal is itself among the listed phases, one from Alexandria.", "No lower state came from starting with parallel spins."]}, "run_times": {"relaxation_and_ground_state": ["The learned potential PET-MAD, first guess at the structure, which DFT may not use (12 atoms): 11 s on 4 vCPUs (Intel Xeon).", "r²SCAN single point, 5 runs (12 atoms): from 13 s (192 k-points, light settings) to 32 s (540 k-points) on 4 vCPUs (AMD EPYC), summing to 1.8 min.", "r²SCAN relaxation, 2 runs (12 atoms, 4 steps): 11 s (243 k-points) and 20 s (540 k-points) on 16 vCPUs (AMD EPYC).", "r²SCAN single point with band energies (12 atoms, 320 k-points, bands at 210 k-points): 15 s on 16 vCPUs (AMD EPYC).", "Together these used 20 vCPU-minutes."]}}